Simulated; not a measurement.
{"material": "amorphous La₈₀Al₁₃Hf₇ oxide", "family": "amorphous high-κ oxides", "design": {"base": "La", "second": "Hf", "second_percent": 7, "third": "Al", "third_percent": 13, "fourth": null, "fourth_percent": 0, "nitrogen": 0}, "nominal_atomic_percent": {"Al": 5.13, "Hf": 2.76, "La": 31.56, "O": 60.55}, "method": "One cell of this glass, which learned potentials quenched from the melt and DFT then relaxed. One cell's values scatter about the glass's. Springs kept the hot anions from pairing. So fast a quench leaves more disorder than a real glass has, and the composition may really crystallise or unmix. VASP then calculated the cells in r²SCAN+rVV10 at one k-point, without spin. A cell counts as relaxed if no force is over 0.15 eV/Å. A learned potential proposes how the ions follow a strain or a field, and directions in which it slides are pinned. That can leave one cell's modulus a fifth too high. The moduli are Voigt's averages, an upper bound. Neighbours are counted within 1.32 times the cation's usual distance to its three nearest anions, and their means are over the cations. The mean bond length averages each kind of bond's median. The formation energy is from the elements' crystals and molecules, whose runs had their own cutoff and k-meshes, with no correction. The electrons' responses are plain r²SCAN's. The spectrum is of independent electrons on a finer mesh, with the empty bands raised by HSE06's shift. Tauc's line is fitted where α is 30,000 to 200,000 per cm, and no gap is given where it ends well below the cells' lowest transitions. The index is at 633 nm, from ε∞ in a finite field, with that spectrum's dispersion.", "check_against_measurements": {"summary": "Against measurements on dense films and bulk glasses of oxides and oxynitrides, this method's mean error, and its root-mean-square error in a change, were: density 1% low and 5% (45 cases); Young's modulus 18% low and 21% (29 cases); index 1% high and 3% (34 cases); dielectric constant κ 3% low and 37% (76 cases); Tauc gap 13% low and 23% (31 cases, and 1 with no value). Over amorphous materials of all sorts, they were 1% high and 2% for 50 bond lengths, and 1% high and 13% for 53 coordination numbers. No formation energy or thermal conductivity was compared.", "properties": {"density": {"bar": "met", "least_change_taken_as_resolved": "12%"}, "Young's modulus": {"bar": "missed, with an error in a change of 21% (23% among films), against a bar of 11% and 64% for predicting no change", "least_change_taken_as_resolved": "26%"}, "refractive index": {"bar": "missed, with an error in a change of 4.1% among films, against a bar of 3.5% and 19% for predicting no change", "least_change_taken_as_resolved": "7%"}, "dielectric constant κ": {"bar": "missed, with an error in a change of 37% (45% among films), against a bar of 15% and 90% for predicting no change", "least_change_taken_as_resolved": "57%"}, "Tauc gap": {"bar": "missed, with an error in a change of 23%, against a bar of 9% and 39% for predicting no change", "least_change_taken_as_resolved": "26%"}, "mean bond length": {"bar": "missed, with an error in a change of 2.7% among films, against a bar of 2% and 22% for predicting no change", "least_change_taken_as_resolved": "4%"}, "mean coordination number": {"bar": "missed, with an error in a change of 13% (15% among films), against a bar of 10% and 69% for predicting no change", "least_change_taken_as_resolved": "17%"}}}, "known_limit": "In the comparison with measurements, five of nine films with much La or Zr had a calculated κ of 1.6 to 1.8 times the measured one, though two of LaLuO₃ had a third too little. So a rise in κ that comes from adding either may not be real.", "atoms_in_the_cell": {"Al": 5, "Hf": 2, "La": 31, "O": 58}, "density_g_per_cm3": 6.27, "youngs_modulus_gpa": 89.126, "mean_coordination": 6.237, "mean_bond_length_angstrom": 2.387, "formation_energy_ev_per_atom": -3.642, "static_dielectric_constant": 27.132, "refractive_index": 2.065, "tauc_gap_ev": 5.133, "bulk_modulus_gpa": 90.2, "shear_modulus_gpa": 33.373, "electronic_dielectric_constant": 4.135, "hse06_gap_between_levels_at_gamma_ev": 5.153, "failures": [], "structure_from_the_learned_potential": {"cubic_cell_side_angstrom": 11.517, "positions_angstrom": {"Al": [[7.247, 5.912, 1.297], [8.055, 3.176, 9.677], [1.525, 6.83, 5.08], [4.65, 9.492, 4.192], [11.311, 4.263, 6.848]], "Hf": [[2.642, 0.703, 10.573], [3.959, 6.49, 2.437]], "La": [[11.32, 0.1, 1.042], [7.22, 7.671, 3.827], [7.33, 11.225, 2.899], [9.038, 0.606, 7.172], [8.677, 2.755, 1.116], [10.058, 6.211, 10.349], [2.448, 4.902, 9.02], [5.165, 3.139, 7.783], [11.164, 10.114, 9.17], [2.544, 3.667, 4.545], [5.639, 0.292, 5.94], [6.486, 3.462, 3.888], [4.575, 9.681, 0.478], [4.599, 6.234, 5.906], [0.943, 10.235, 5.197], [2.002, 1.188, 6.984], [5.815, 6.44, 9.807], [8.135, 9.126, 11.326], [3.359, 0.716, 2.929], [6.194, 0.173, 9.778], [10.771, 7.494, 7.053], [10.66, 8.41, 2.428], [10.562, 1.757, 4.196], [10.189, 5.217, 3.885], [8.202, 5.237, 7.071], [3.387, 9.113, 8.183], [7.456, 8.945, 7.649], [11.27, 2.836, 9.86], [1.726, 7.465, 11.295], [4.673, 3.216, 0.324], [1.273, 4.094, 1.234]], "O": [[2.084, 0.185, 1.035], [10.529, 5.209, 8.107], [6.331, 4.354, 6.046], [8.787, 7.264, 8.559], [3.415, 4.576, 6.863], [0.218, 7.946, 4.641], [3.46, 10.478, 5.023], [2.349, 6.063, 3.753], [9.265, 2.275, 8.76], [3.155, 2.975, 2.338], [4.775, 5.036, 3.77], [5.438, 10.257, 7.742], [11.143, 0.615, 6.176], [3.592, 1.15, 8.767], [6.336, 9.694, 4.882], [7.803, 6.607, 11.302], [0.692, 5.099, 10.545], [2.32, 2.75, 10.844], [6.681, 1.34, 7.765], [0.568, 0.569, 10.063], [9.311, 0.799, 2.209], [3.129, 8.126, 1.49], [8.876, 6.819, 5.417], [6.032, 8.78, 10.168], [4.486, 0.791, 11.473], [4.644, 7.77, 4.062], [10.02, 3.667, 5.827], [9.909, 9.611, 7.098], [0.35, 3.687, 3.423], [6.847, 10.754, 0.544], [11.512, 6.604, 1.256], [7.022, 2.236, 10.743], [8.035, 0.738, 5.128], [0.21, 7.89, 9.279], [2.859, 10.058, 10.309], [3.264, 5.455, 0.84], [3.368, 7.054, 9.536], [6.666, 4.245, 1.388], [8.398, 9.065, 2.465], [11.043, 2.472, 0.669], [10.61, 9.471, 0.137], [8.852, 3.42, 3.34], [4.883, 10.306, 2.663], [4.532, 4.346, 9.772], [7.107, 4.398, 8.877], [9.247, 4.033, 10.712], [11.494, 10.487, 3.128], [1.623, 1.342, 4.52], [1.496, 10.372, 7.56], [6.108, 6.988, 7.517], [0.572, 5.5, 5.825], [8.495, 6.174, 2.52], [5.704, 1.423, 3.336], [5.89, 6.969, 1.763], [4.038, 2.008, 5.872], [2.496, 7.603, 6.322], [8.371, 10.519, 9.296], [0.934, 3.206, 7.66]]}}, "structure_relaxed_by_dft": {"cubic_cell_side_angstrom": 11.489, "positions_angstrom": {"Al": [[7.268, 5.954, 1.314], [8.044, 3.162, 9.678], [1.477, 6.776, 5.028], [4.621, 9.478, 4.261], [11.284, 4.221, 6.852]], "Hf": [[2.635, 0.704, 10.479], [3.985, 6.5, 2.429]], "La": [[11.348, 0.097, 1.052], [7.2, 7.675, 3.852], [7.284, 11.245, 2.893], [8.948, 0.692, 7.06], [8.569, 2.7, 1.165], [10.067, 6.185, 10.374], [2.489, 4.749, 9.088], [5.211, 3.155, 7.773], [11.03, 10.086, 9.173], [2.577, 3.704, 4.561], [5.522, 0.211, 6.076], [6.388, 3.33, 3.971], [4.549, 9.72, 0.533], [4.575, 6.225, 5.92], [0.89, 10.049, 5.209], [1.846, 1.124, 6.928], [5.777, 6.4, 9.855], [8.09, 9.069, 11.357], [3.373, 0.779, 2.959], [6.253, 0.12, 9.786], [10.791, 7.44, 7.082], [10.61, 8.375, 2.381], [10.61, 1.81, 4.109], [10.125, 5.222, 3.914], [8.203, 5.214, 7.102], [3.33, 9.07, 8.19], [7.477, 8.881, 7.603], [11.22, 2.809, 9.883], [1.778, 7.458, 11.255], [4.809, 3.085, 0.462], [1.292, 4.092, 1.236]], "O": [[2.154, 0.244, 1.026], [10.53, 5.189, 8.104], [6.311, 4.425, 6.09], [8.797, 7.254, 8.565], [3.415, 4.487, 6.853], [0.125, 7.818, 4.56], [3.42, 10.447, 5.118], [2.368, 6.047, 3.732], [9.222, 2.269, 8.706], [3.15, 3.003, 2.354], [4.835, 5.088, 3.774], [5.427, 10.182, 7.846], [11.057, 0.593, 6.098], [3.51, 1.125, 8.585], [6.296, 9.65, 4.986], [7.818, 6.621, 11.281], [0.683, 5.028, 10.515], [2.29, 2.714, 10.771], [6.663, 1.322, 7.79], [0.55, 0.55, 10.019], [9.34, 0.753, 2.28], [3.127, 8.151, 1.531], [8.785, 6.811, 5.446], [5.956, 8.735, 10.273], [4.489, 0.741, 11.301], [4.617, 7.77, 4.072], [9.982, 3.622, 5.843], [9.912, 9.557, 7.015], [0.338, 3.732, 3.394], [6.832, 10.721, 0.577], [11.466, 6.616, 1.154], [7.027, 2.2, 10.732], [7.69, 0.886, 5.104], [0.213, 7.881, 9.276], [2.816, 9.995, 10.297], [3.265, 5.496, 0.823], [3.348, 6.976, 9.466], [6.682, 4.314, 1.338], [8.365, 9.086, 2.479], [11.012, 2.439, 0.728], [10.567, 9.483, 0.133], [8.8, 3.432, 3.356], [4.886, 10.38, 2.785], [4.583, 4.266, 9.8], [7.084, 4.366, 8.874], [9.22, 3.997, 10.725], [0.112, 10.413, 3.107], [1.654, 1.436, 4.545], [1.422, 10.342, 7.552], [6.053, 6.988, 7.547], [0.583, 5.437, 5.814], [8.536, 6.25, 2.509], [5.895, 1.681, 2.458], [5.904, 7.019, 1.757], [4.407, 2.119, 5.315], [2.36, 7.656, 6.26], [8.391, 10.457, 9.266], [0.9, 3.135, 7.661]]}}, "run_times": ["melt and quench on the learned potential PET-MAD-S 1.6 (with VASP's single points, to correct its pressure), 6 runs (96 to 99 atoms): 6,601 to 13,458 s each on 4 vCPUs (AMD EPYC).", "r²SCAN+rVV10 relaxation in VASP, 6 runs (96 to 99 atoms): 644 to 2,535 s each on 16 vCPUs (AMD EPYC, Intel Xeon).", "r²SCAN response to a field in VASP, 4 runs (96 to 99 atoms): 1,674 to 3,567 s each on 16 vCPUs (AMD EPYC, Intel Xeon).", "r²SCAN+rVV10 force constants in VASP, 4 runs (96 to 99 atoms): 816 to 1,522 s each on 16 vCPUs (Intel Xeon).", "r²SCAN+rVV10 elastic constants in VASP, 6 runs (96 to 99 atoms): 1,346 to 3,901 s each on 16 vCPUs (AMD EPYC, Intel Xeon).", "HSE06 levels in VASP, 4 runs (96 to 99 atoms): 327 to 463 s each on 16 vCPUs (AMD EPYC, Intel Xeon).", "r²SCAN optical spectrum in VASP, 4 runs (96 to 99 atoms): 1,166 to 1,642 s each on 16 vCPUs (AMD EPYC, Intel Xeon)."]}